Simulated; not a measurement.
{"series": "Fe on Al's site in different crystals, at a charge of +1, as a scatterer of heat", "what_changes": "the host, in order of its own conductivity", "about": "These values are gathered from the members' own records, and the series may have further members that aren't given here. A pair of members is compared in the methods that have both. The methods disagree on it if two put it in opposite orders, each by more than any stated margin, and it's otherwise too close to tell if one is within that margin. Signs are counted likewise. A percentage is null where the mean size is within the margin. Agreement between methods doesn't show that they're right.", "quantities": [{"quantity": "the thermal resistivity that 1e20 defects per cm³ add at 300 K, in m K/kW", "methods_and_checks": ["Each value is from VASP's force constants in that method, our T-matrix for one defect, and phono3py's Boltzmann equation, with our own sum over the three lowest branches. HSE06 and PBEsol take part of their force constants from r²SCAN, so the three aren't independent. Scattering by free carriers is left out, and for dopants that give them the measured added resistivity is typically four times r²SCAN's. For other impurities r²SCAN's is typically off by a factor of 1.6, either way. Both missed our pass mark of 1.5. Defects nearly always lower the conductivity, so the tally of signs says little here."], "members": [{"member": "Al2O3", "r²SCAN": 2.88, "HSE06": 3.56}, {"member": "AlN", "note": "It's rough in PBEsol, for a reason that its own record gives.", "r²SCAN": 3.85, "HSE06": 3.45, "PBEsol": 5.13}], "agreement": {"all methods": {"on_each_member's_sign": {"agree": 2, "disagree": 0}, "on_each_pair's_order": {"agree": 0, "disagree": 1}}, "HSE06 against r²SCAN": {"on_each_member's_sign": {"agree": 2, "disagree": 0}, "on_each_pair's_order": {"agree": 0, "disagree": 1}, "mean_difference": 0.14, "mean_absolute_difference_as_percent_of_the_mean_size": 16.0, "mean_absolute_difference_in_changes_between_members_as_percent_of_their_mean_size": 111.3}}}, {"quantity": "the fall in the conductivity, as a mean over directions, at 300 K with 1e20 defects per cm³, in per cent", "methods_and_checks": ["Each value is from VASP's force constants in that method, our T-matrix for one defect, and phono3py's Boltzmann equation, with our own sum over the three lowest branches. HSE06 and PBEsol take part of their force constants from r²SCAN, so the three aren't independent. Scattering by free carriers is left out, and for dopants that give them the measured added resistivity is typically four times r²SCAN's. For other impurities r²SCAN's is typically off by a factor of 1.6, either way. Both missed our pass mark of 1.5. Defects nearly always lower the conductivity, so the tally of signs says little here."], "members": [{"member": "Al2O3", "r²SCAN": 10.1, "HSE06": 11.5}, {"member": "AlN", "note": "It's rough in PBEsol, for a reason that its own record gives.", "r²SCAN": 56.6, "HSE06": 53.5, "PBEsol": 61.3}], "agreement": {"margin": 1.0, "all methods": {"on_each_member's_sign": {"agree": 2, "disagree": 0}, "on_each_pair's_order": {"agree": 1, "disagree": 0}}, "HSE06 against r²SCAN": {"on_each_member's_sign": {"agree": 2, "disagree": 0}, "on_each_pair's_order": {"agree": 1, "disagree": 0}, "mean_difference": -0.85, "mean_absolute_difference_as_percent_of_the_mean_size": 6.7, "mean_absolute_difference_in_changes_between_members_as_percent_of_their_mean_size": 9.7}}}, {"quantity": "the guest's mean stiffness against being moved alone, as a change in per cent from that of the atom that it replaces", "methods_and_checks": ["Each value is from VASP's force constants in that method, our T-matrix for one defect, and phono3py's Boltzmann equation, with our own sum over the three lowest branches. HSE06 and PBEsol take part of their force constants from r²SCAN, so the three aren't independent. Scattering by free carriers is left out, and for dopants that give them the measured added resistivity is typically four times r²SCAN's. For other impurities r²SCAN's is typically off by a factor of 1.6, either way. Both missed our pass mark of 1.5."], "members": [{"member": "Al2O3", "r²SCAN": 49.0, "HSE06": 56.0}, {"member": "AlN", "note": "It's rough in PBEsol, for a reason that its own record gives.", "r²SCAN": -8.0, "HSE06": -7.0, "PBEsol": -7.0}], "agreement": {"margin": 2.0, "all methods": {"on_each_member's_sign": {"agree": 2, "disagree": 0}, "on_each_pair's_order": {"agree": 1, "disagree": 0}}, "HSE06 against r²SCAN": {"on_each_member's_sign": {"agree": 2, "disagree": 0}, "on_each_pair's_order": {"agree": 1, "disagree": 0}, "mean_difference": 4.0, "mean_absolute_difference_as_percent_of_the_mean_size": 14.0, "mean_absolute_difference_in_changes_between_members_as_percent_of_their_mean_size": 10.5}}}]}